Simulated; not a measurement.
{"formula": "La2Ni2Ag3", "space_group": "C2/m", "property": "optical response and colour of a metal", "method": {"name": "r²SCAN", "program": "dft", "known_error": "In our tests on 21 metals, its reflectance near 633 nm missed the measured one by 4 percentage points in the median, but by 19 to 28 in copper, TiN and AuAl₂, and in an earlier test by 38 in VN."}, "notes": ["The spectrum is that of independent particles, without local fields or spin–orbit coupling. The free electrons' damping isn't calculated, but taken as 0.1 eV. The transitions between bands are smeared by 0.1 eV, and their lifetimes, which would smooth peaks and dips, are left out.", "A reflectance is a flat surface's at normal incidence, and the colour is that of its mirror reflection in daylight. They and ε are means over polarisations. The film is free-standing and has that mean ε, and the sunlight is AM1.5G. The sphere is far smaller than the wavelength, and a value for a range is a mean over photon energy.", "r²SCAN puts the filled d bands of Ag too high, so any transitions from them begin too low, in a true metal by some tenths of an eV. r²SCAN misplaces the f levels of La, so the transitions from or to them are unreliable.", "The lowest plasmon is taken as the first energy at which ε₁ rises through zero with an ε₂ under 2, or under 5 if that zero is sharp. The strongest peak of energy loss can lie far higher. Over 8 eV ε₁ often grazes zero, so the plasmon can be many eV wide, and another zero could have counted. Its energy hasn't been tested against measurement."], "values": {"unscreened_plasma_energy_of_free_electrons_eV": 3.29, "least_unscreened_plasma_energy_over_polarisations_eV": 2.57, "polarisation_of_plasmon_and_onset": "in the direction in which the crystal conducts best", "lowest_plasmon_eV": 10.51, "interband_onset_eV": null, "reflectance_percent": {"450 nm": 56, "550 nm": 56, "633 nm": 56, "650 nm": 57}, "permittivity_at_633_nm": {"ε1": -1.4, "ε2": 21}, "interband_ε2": {"0.5 eV": 59, "0.75 eV": 41, "1 eV": 29, "1.25 eV": 26, "1.5 eV": 24, "2 eV": 21, "3 eV": 12, "5 eV": 5.9}, "plasmonic_quality_−ε1/ε2_at_633_nm": 0.06, "colour_CIELAB": {"L*": 80, "a*": 0, "b*": 0, "C*": 0}, "sunlight_absorbed_by_an_opaque_piece_percent": 42, "daylight_through_a_10_nm_film_percent": 22, "width_of_hyperbolic_range_eV": 0.0, "absorption_of_a_small_sphere_in_water_um2_per_um3": {"400 to 700 nm": 16, "700 to 1350 nm": 5.0}, "mean_interband_ε2_from_800_to_2500_nm": 34}, "structure": {"cell": {"a": 9.836, "b": 4.194, "c": 6.964, "beta": 98.46}, "sites": [["La", "4i", 0.3761, 0, 0.6627], ["Ni", "4i", 0.0798, 0, 0.6475], ["Ag", "2a", 0, 0, 0], ["Ag", "4i", 0.3137, 0, 0.1257]], "relaxed_in": "r²SCAN", "starting_structure": "a calculated one from the Alexandria database"}, "ground_state": {"method": "r²SCAN", "program": "dft", "energy_above_hull_meV_per_atom": 48, "magnetic_order": "none"}, "notes_on_the_results": {"notes": ["The free electrons' plasma energy is 3.29 eV (3.9 along b, 3.3 perpendicular to the ab plane and 2.6 along a). The plasmon is given for light polarised in the direction in which the crystal conducts best. With the transitions between bands, the lowest plasmon lies at 10.51 eV, where that polarisation's ε₁ rises through zero and ε₂, with the free electrons' part, is 1.1.", "For light polarised in the direction in which the crystal conducts best, the ε₂ of the transitions between bands is already over 1 at 0.3 eV, the lowest energy that is looked at, so no onset is given. A clear window, in which it stays under 1 just above the plasmon, is looked for only where the plasmon lies under 5 eV.", "At 633 nm, by axis, ε is −5.6 + 23i at 33° from c, −3.4 + 18i along b and 4.9 + 23i at 25° from a. Depending on the polarisation, the reflectance runs from 54 to 59%, a contrast of 5 points.", "The absorption of a small sphere of it in water has no strong, clear peak between 0.5 and 5 eV, but rises to 79 μm² per μm³ by 5 eV. The sphere's plasmon needs ε₁ near −3.5 and a small ε₂.", "From 0.37 eV to 2.55 eV, ε₁ is negative for one polarisation and positive for another. But to count as hyperbolic it has to be larger in size than ε₂ in both, and no such range is 0.05 eV wide. Within that stretch it comes nearest at 1.01 eV, where ε is −8.5 + 33i along b and 7.0 + 28i nearly perpendicular to the bc plane."]}, "run_times": {"this_property": ["r²SCAN single point with independent-particle optics (7 atoms, 480 k-points, 240-point k-mesh for the optics, 135 bands, k·p interpolation between the k-points): 4.5 min on 4 vCPUs (Intel Xeon)."]}}